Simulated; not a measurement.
{"formula": "Pd5CuZn6", "space_group": "Cmmm", "property": "relaxed structure and formation energy", "method": {"name": "r²SCAN", "program": "dft", "known_error": "On alloys and other crystals with few anions or none in our tests, it missed measured formation enthalpies by 0.05 eV per atom and volumes by 1.5% on average. Its competing phases and elements may have used any of our builds. Put on one zero, their energies agreed within 0.13 meV per atom in nine of ten, but about one magnetic run in fifty ended in another state."}, "notes": ["A learned potential took the relaxation's first steps, and DFT finished it. No distortion of lower symmetry was looked for, except any that an order of spins or orbitals brings, so the crystal may be unstable against one.", "The hull is built from a list of measured and predicted phases of these elements, in the same method. Most of those were relaxed by a learned potential and then loosely by DFT, which in a few left the potential's cell as it was.", "In our tests the cohesive energies of 22 transition metals missed by 0.4 eV per atom on average, and a compound carries its elements' errors in proportion.", "The states at the Fermi level are averaged over about 0.1 eV.", "A label such as Pd1 counts that element's sites, in the structure's order.", "The formation energy is relative to fcc Pd (ferromagnetic in r²SCAN, unlike the real metal; the moments lower that metal by about 10 meV per Pd atom), fcc Cu and hcp Zn."], "caution": "Some of these results are doubtful; see the notes after them.", "values": {"formation_energy_eV_per_atom": -0.501, "energy_above_hull_meV_per_atom": 14, "cohesive_energy_eV_per_atom": 3.27, "band_gap_eV": 0.0, "states_at_fermi_level_per_eV_per_atom": 0.23, "unenhanced_sommerfeld_coefficient_mJ_per_K2_per_mol_of_atoms": 0.55, "density_g_per_cm3": 9.95, "volume_Å3_per_atom": 13.74, "magnetic_order": "none", "dimensions_of_bonding": 3, "is_polar": false, "nearest_neighbours_Å": {"Pd–Zn": 2.6, "Cu–Zn": 2.63}, "neighbours": {"Pd1": "8 Zn (4 at 2.63 and 4 at 2.65 Å) and 4 Pd at 2.82 Å [cuboctahedron]", "Pd2": "8 Zn (2 at 2.63 and 6 at 2.65 Å) and 4 Pd at 2.82 Å [cuboctahedron]", "Pd3": "8 Zn (2 at 2.60, 4 at 2.63 and 2 at 2.69 Å), 2 Cu at 2.77 Å and 2 Pd at 2.92 Å [cuboctahedron]", "Cu": "8 Zn (4 at 2.63 and 4 at 2.65 Å) and 4 Pd at 2.77 Å [cuboctahedron]", "Zn1": "6 Pd (2 at 2.60 and 4 at 2.63 Å), 2 Cu at 2.65 Å and 4 Zn at 2.82 Å [cuboctahedron]", "Zn2": "1 Cu at 2.63 Å, 7 Pd (2 at 2.63, 4 at 2.65 and 1 at 2.69 Å) and 4 Zn at 2.82 Å [cuboctahedron]"}, "shortest_distances_of_other_pairs_Å": {"Cu–Cu": 3.98}, "lowest_mixture_of_other_formulas": [{"formula": "PdZn", "space_group": "P4/mmm", "share_of_atoms": 0.833, "formation_energy_eV_per_atom": -0.596, "structure_is_from": "the Materials Project"}, {"formula": "Cu5Zn8", "space_group": "I-43m", "share_of_atoms": 0.114, "formation_energy_eV_per_atom": -0.126, "structure_is_from": "the Materials Project"}, {"formula": "Cu3Zn", "space_group": "Pm-3m", "share_of_atoms": 0.053, "formation_energy_eV_per_atom": -0.076, "structure_is_by_analogy": true}], "energy_above_that_mixture_meV_per_atom": 14}, "structure": {"cell": {"a": 3.984, "b": 11.962, "c": 6.921}, "sites": [["Pd", "2a", 0, 0, 0], ["Pd", "4i", 0, 0.3334, 0], ["Pd", "4j", 0, 0.3391, 0.5], ["Cu", "2d", 0, 0, 0.5], ["Zn", "4l", 0, 0.5, 0.2486], ["Zn", "8n", 0, 0.1666, 0.2515]], "relaxed_in": "r²SCAN", "before_relaxation": {"source": "a calculated one from the Alexandria database", "space_group": "Cmmm", "cell": {"a": 4.378, "b": 13.123, "c": 5.99}, "sites": [["Pd", "2a", 0, 0, 0], ["Pd", "4i", 0, 0.3335, 0], ["Pd", "4j", 0, 0.3351, 0.5], ["Cu", "2d", 0, 0, 0.5], ["Zn", "4l", 0, 0.5, 0.2533], ["Zn", "8n", 0, 0.1656, 0.2529]]}}, "notes_on_the_results": {"notes": ["The crystal's relaxation moved far from the starting structure.", "Another structure of this formula, one from Alexandria in space group Cmmm too, with much the same sites, lies 11 meV per atom above the crystal.", "No lower state came from starting with parallel spins."]}, "run_times": {"relaxation_and_ground_state": ["The learned potential PET-MAD, first guess at the structure, which DFT may not use (12 atoms): 11 s on 4 vCPUs (Intel Xeon).", "r²SCAN single point, 5 runs (12 atoms): from 12 s (225 k-points, light settings) to 30 s (540 k-points) on 4 vCPUs (AMD EPYC), summing to 1.9 min.", "r²SCAN relaxation, 3 runs (12 atoms): from 13 s (240 k-points, 4 steps) to 20 s (216 k-points, 11 steps) on 16 vCPUs (AMD EPYC), summing to 48 s.", "r²SCAN single point with band energies (12 atoms, 300 k-points, bands at 244 k-points): 16 s on 16 vCPUs (AMD EPYC).", "Together these used 25 vCPU-minutes."]}}